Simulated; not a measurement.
{"formula": "HgCd2Te3", "space_group": "Cmc2_1", "property": "refractive index and optical absorption", "method": {"name": "r²SCAN with spin–orbit coupling, by independent particles, with the shift that would give HSE06's gap without the coupling, and without excitons, local fields or phonons", "program": "dft", "known_error": "In our tests it missed 15 measured gaps of compounds of Tl, Pb or Bi by 0.4 eV on average, mostly too low, and eight refractive indices were 4% too high."}, "notes": ["Each transition is smeared by 0.1 eV, which limits how well an onset is placed.", "The onsets share the error of HSE06's gap. In our tests on 150 semiconductors to which it gave 1 to 4 eV, HSE06 missed the measured gap by 0.3 eV on average, and was up to about 1 eV too narrow in ionic ones.", "The remaining notes are on the crystal's structure and ground state.", "The ground state's two gaps alone don't show whether spin–orbit coupling has inverted the bands.", "Without spin–orbit coupling, a narrow gap in r²SCAN+rVV10 of a compound of Sb, Te, Hg or Tl can be too wide as well as too narrow.", "With spin–orbit coupling a gap in r²SCAN+rVV10 is usually too narrow, unless the bands are inverted, so it needn't be nearer the real one than the gap without."], "caution": "Some of these results are doubtful; see the notes after them.", "structure": {"cell": {"a": 13.802, "b": 7.971, "c": 7.563}, "sites": [["Hg", "4a", 0, 0.1668, 0], ["Cd", "8b", 0.1669, 0.3333, 0.4988], ["Te", "4a", 0, 0.167, 0.374], ["Te", "8b", 0.1669, 0.3338, 0.8723]], "relaxed_in": "r²SCAN+rVV10", "starting_structure": "a calculated one from the Open Quantum Materials Database"}, "values": {"refractive_index_at_long_wavelengths": 2.92, "electronic_permittivity": 8.51, "refractive_index_at_589_nm": 3.25, "refractive_index_at_589_nm_by_polarisation": {"along a": 3.22, "along b": 3.22, "along c": 3.31}, "birefringence_at_long_wavelengths": 0.015, "birefringence_at_589_nm": 0.096, "abbe_number": null, "onset_of_direct_absorption_at_1_per_μm_eV": 0.8, "onset_above_band_gap_eV": 0.0, "onset_of_direct_absorption_at_10_per_μm_eV": 2.17, "direct_absorption_at_589_nm_per_μm": 7.2, "efficiency_of_an_ideal_solar_cell_0.5_μm_thick_by_direct_absorption_percent": 22.7}, "ground_state": {"method": "r²SCAN+rVV10", "program": "dft", "energy_above_hull_meV_per_atom": 8, "magnetic_order": "none"}, "notes_on_the_results": {"notes": ["Every transition is moved up by 0.36 eV, which without the coupling would make the least direct gap 1.06 eV, as in HSE06. The coupling narrows r²SCAN's least direct gap by 0.26 eV, to 0.44 eV, which the shift makes 0.80 eV. It narrows r²SCAN's band gap by 0.26 eV, and the same change turns the 1.06 eV in HSE06 into 0.80 eV.", "The absorption at 589 nm is rough: near that height above the edge, a sum on this k-mesh without the coupling is up to 40% off the converged absorption. The absorption that is given below without the coupling is the converged one.", "Up to 8 eV, the mean ε₂, smoothed, has peaks of 10 at 4.5 eV and 9.7 at 5.7 eV.", "Light of 589 nm lies above the direct gap, so the index there is the real part of a complex one, which we haven't tested and which can change fast with the wavelength. The mean index rises by 0.4345 from 656 to 486 nm, for an Abbe number of 5.2, which doesn't count, since the crystal absorbs at or near those wavelengths.", "Sunlight (AM1.5G) offers 54.2 mA/cm² above the band gap of 0.80 eV, of which a film 500 nm thick on a mirror, with no reflection at its front, absorbs 47.6. With only the radiative loss of a perfect absorber with that gap, a film's efficiency would be 22.7%.", "Without the coupling, by the same functional and shift, absorption would reach 1 per μm at 1.06 eV, which is at its band gap of 1.06 eV; at 589 nm the absorption would be 7.0 per μm and the index 2.96; a film's efficiency would be 28.6%."]}, "run_times": {"this_property": ["r²SCAN single point, 2 runs (12 atoms): 16 s (3×3×3 k-mesh) and 32 s (90 k-points) on 4 vCPUs (AMD EPYC).", "r²SCAN single point with band energies (12 atoms, 60 k-points, bands at 70 k-points): 29 s on 16 vCPUs (AMD EPYC).", "r²SCAN single point with band energies (12 atoms, 60 k-points, bands at 4 k-points): 26 s on 4 vCPUs (AMD EPYC).", "HSE06 single point with band energies (12 atoms, 36 k-points, bands at 1 k-point): 61 s on 16 vCPUs (AMD EPYC).", "r²SCAN+SOC single point with band energies (12 atoms, 36 k-points, with a search for the band edges over many further k-points): 50 s on 16 vCPUs (AMD EPYC).", "r²SCAN+SOC single point with independent-particle optics (12 atoms, 126 k-points, 1,008-point k-mesh for the optics, 144 empty bands): 35 min on 32 vCPUs (AMD EPYC).", "r²SCAN single point with independent-particle optics (12 atoms, 126 k-points, 1,008-point k-mesh for the optics, 72 empty bands): 5.5 min on 16 vCPUs (AMD EPYC).", "r²SCAN single point with independent-particle optics (12 atoms, 96 k-points, 72 empty bands): 18 min on 4 vCPUs (AMD EPYC).", "Together these used 22 vCPU-hours."]}}